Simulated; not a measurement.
{"fragment": "Ta(CH3O)4", "formula": "TaC4H12O4", "face": "Al₃Ta(110)", "about": "Part of a network of reactions for the thermal atomic layer deposition of Al3Ta on itself. The slab was cut from the crystal at rev-vdW-DF2's lattice (a = 3.846, c = 8.550 Å), and is 8.1 Å thick, with its lowest 57% of atoms held and Al outermost. In rev-vdW-DF2 it had the lowest surface energy of 23 endings of 9 low-index faces that aren't polar, each in its smallest cell, at chemical potentials midway between those of the film's equilibria with its two neighbouring solids. In rev-vdW-DF2's tests of this slab with Cl, CO and an adatom, a finer k-mesh than the energies' moved an energy of adsorption by up to 0.01 eV (0.7%), a wider cell (where the site was the same) by 0.01 eV (0.6%), and more held layers by 0.04 eV (2.3%), where the percentages are of those energies' mean size.", "method": "Plane-wave PAW DFT. rev-vdW-DF2 made the structures and vibrations, from starts that learned potentials proposed, and r²SCAN+rVV10, optB88-vdW and RPBE are single points on those structures. optB88-vdW is close kin to rev-vdW-DF2, so their agreement shows little, and RPBE has no dispersion, so it binds large fragments too weakly. A star marks what is adsorbed. Each fragment is alone in its cell on a clean face, where a film that grows is crowded and rough. Energies are electronic, with no zero-point energy unless they say so. The slab is Al66Ta18, with its lowest 48 atoms held, in a cell of 1.40 nm² by 25 Å, with a dipole correction. Its k-mesh is 2×2 shifted for structures and 3×3 for energies, which are extrapolated from a Gaussian smearing of 0.2 eV. Each energy had a search for lower electronic states. rev-vdW-DF2's also tested for a magnet, and the other methods have spin only where it found one. Free molecules and solids were relaxed in rev-vdW-DF2 too, in cells and meshes of their own, and each method has one cutoff for them and the slab. Atoms count as bonded within 1.22 times the sum of their covalent radii plus 0.1 Å, and hollows of different stacking aren't told apart. Wavenumbers are with the slab held still, so by the reduced mass the stretch of a bond to one of its atoms is too low, by up to about half where that atom is much the lighter.", "search": "The learned potential PET-MAD relaxed 112 starts, which were made by docking it at random sites. It then tried 96 changes to the lowest. Another learned potential relaxed 144 more starts. DFT relaxed 3 of the proposed structures.", "known_errors": ["Against 9 binding energies of H, O and small molecules on Ru, Rh and Ir, derived from measurements, the mean absolute error was 0.33 eV (29% of the mean size) in rev-vdW-DF2, 0.49 (43%) in r²SCAN+rVV10, 0.33 (29%) in optB88-vdW and 0.29 (25%) in RPBE. In rev-vdW-DF2, all of them were too strong. RPBE's error is mostly that of NH₃ and two alkanes, which it binds too weakly or not at all. In rev-vdW-DF2, 7 differences between them of over 0.2 eV (0.61 on average) were 25% off, and 100% had the right sign. So rev-vdW-DF2 missed our pass mark (0.2 eV and 25%, with differences under 50% off and 85% right in sign). Trends between faces are barely tested. No measured case had a halogen, a precursor or a large ligand, or was on Mo or a compound.", "In all 26 whole reactions that were checked against tabulated enthalpies (of metal halides, carbonyls and RuO₄), all four methods put the way from the gaseous precursor to the film too far uphill, by a mean 1.6 to 1.9 eV a molecule (47% to 57% of the mean size). Their spread doesn't show this error, and how it's shared among the steps is unknown.", "A random 75 early fragments were searched again, about three times as hard and from another seed. In rev-vdW-DF2 that found a state over 0.1 eV lower (3% of a mean formation energy) in 6 of them, by at most 0.8 eV. The larger ones among them had had about 50 to 65 starts on PET-MAD, where later ones have 112."], "formation_energy_eV": {"reaction": "Ta(solid) + 4 CH4(g) + 4 H2O(g) → Ta(CH3O)4* + 6 H2(g)", "rev-vdW-DF2": -1.11, "r²SCAN+rVV10": -1.06, "optB88-vdW": -1.65, "RPBE": 1.62, "range": "3.27 eV, 240% of their mean size (0.59 eV without RPBE)", "signs": "differ, but only by RPBE's"}, "in_rev-vdW-DF2": {"bonded": "Ta to 4 Al and 1 Ta; O to 1 Al (×4)", "bonds_to_the_slab_Å": {"Ta1–Ta(s)": [2.64], "Ta1–Al(s)": [2.95, 2.95, 2.96, 2.96], "O6–Al(s)": [1.95], "O11–Al(s)": [1.95], "O16–Al(s)": [1.94], "O21–Al(s)": [1.95]}, "own_bonds_Å": {"Ta1–O6": 2.06, "C2–O6": 1.43, "Ta1–O11": 2.06, "C7–O11": 1.43, "Ta1–O16": 2.06, "C12–O16": 1.43, "Ta1–O21": 2.06, "C17–O21": 1.43}, "bader_charge_e": -1.69, "bader_charges_e": {"Ta1": 1.45, "C2": 0.47, "O6": -1.31, "C7": 0.47, "O11": -1.3, "C12": 0.47, "O16": -1.31, "C17": 0.47, "O21": -1.3}, "work_function_eV": {"clean": 4.01, "with_it": 2.71}, "d_band_centre_of_the_bonded_atoms_when_clean_eV": 0.47, "largest_move_of_a_slab_atom_Å": 0.13, "poses_and_their_eV_above_it_on_the_structures_mesh": [["Ta to 4 Al and 1 Ta; O to 1 Al (×4)", 0.0], ["Ta to 4 Al and 1 Ta; O to 1 Al (×4)", 0.04]], "structure_Å": "Ta1 0.00 0.00 1.46; C2 -2.36 -1.50 2.91; H3 -1.91 -1.24 3.89; H4 -2.80 -2.51 2.97; H5 -3.15 -0.77 2.66; O6 -1.34 -1.49 1.91; C7 -1.48 2.27 3.05; H8 -1.56 1.62 3.94; H9 -0.59 2.91 3.13; H10 -2.38 2.90 2.97; O11 -1.39 1.46 1.87; C12 2.34 1.53 2.93; H13 1.89 1.27 3.90; H14 3.14 0.80 2.69; H15 2.77 2.54 2.98; O16 1.34 1.50 1.90; C17 1.48 -2.27 3.05; H18 1.57 -1.62 3.94; H19 2.37 -2.91 2.97; H20 0.58 -2.90 3.14; O21 1.39 -1.46 1.87; Ta(s) 0.00 0.00 -1.18; Al(s) -1.44 2.16 0.06; Al(s) 1.44 -2.16 0.06; Al(s) 1.45 2.18 0.09; Al(s) -1.45 -2.18 0.09"}, "run_times": ["a search for a fragment's poses with the learned potential PET-MAD (105 atoms): 1,179 s on 16 vCPUs (AMD EPYC).", "relaxations with a learned potential, and not DFT (105 atoms): 43 s on one shared H100.", "rev-vdW-DF2 relaxation of a slab, 4 runs (84 to 105 atoms): 35 to 961 s each on 16 vCPUs (AMD EPYC, Intel Xeon).", "rev-vdW-DF2 single point on a slab, with a search for lower electronic states, 3 runs (84 to 105 atoms): 18 to 303 s each on 16 vCPUs (AMD EPYC).", "r²SCAN+rVV10 single point on a slab, with a search for lower electronic states, 2 runs (84 to 105 atoms): 126 to 177 s each on 16 vCPUs (AMD EPYC).", "optB88-vdW single point on a slab, with a search for lower electronic states, 2 runs (84 to 105 atoms): 29 to 127 s each on 16 vCPUs (AMD EPYC, Intel Xeon).", "RPBE single point on a slab, with a search for lower electronic states, 2 runs (84 to 105 atoms): 28 to 55 s each on 16 vCPUs (AMD EPYC).", "rev-vdW-DF2 force constants of an adsorbate by finite differences in the DFT code, 4 runs (105 atoms): 436 to 1,452 s each on 16 vCPUs (AMD EPYC, Intel Xeon)."]}